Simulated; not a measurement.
{"material": "amorphous SiO₂/largely crystalline HfO₂ with an oxide layer of 50% Ba and 50% Nb", "family": "dipole layers between amorphous silica and largely crystalline hafnia", "design": {"dopant": "Ba", "codopant": "Nb", "share": 50}, "added_cations_1e14_per_cm2": {"Ba": 3.63, "Nb": 3.63}, "method": "Learned potentials made this structure. NEP89 quenched the two films, and PET-MAD relaxed them, and then, with every mass set to 25 u, melted the middle of the stack at 5000 K, held it at 3200 K for 4.5 ps, cooled it to 1400 K in 9 ps and then to 100 K, and relaxed it. r²SCAN at 500 eV (PAW, Γ point, dipole correction) then relaxed it for up to 12 steps, towards 0.12 eV/Å. Atoms tagged 0 stayed where the potentials put them, and those tagged 2 moved as one body. The undoped stacks' and crystalline oxides' values were calculated beforehand in the DFT code, with the same PAW files. A threshold shift is the vacuum step of a blank, which is the same stack with a layer of HfO₂, less this stack's.", "check_against_measurements": "This method missed its check: for six elements, differences between mean shifts were 0.32 V off, where 0.25 was allowed and predicting no change gives 0.44. That supports a large change's direction, and not its size. The other quantities are unchecked. No measured shift was compared for Ba. No measured shift was compared for Nb.", "limits": "There is no silicon channel, gate metal or fixed charge, and the layer was put at the interface by hand. The potentials have no explicit long-range electrostatics. PET-MAD's energies favour large dipoles more than r²SCAN's do, so it probably exaggerates differences between layers. The slab's free faces can set its gap. The melt's height is fixed by an assumed volume for each oxide, which the added thickness mostly repeats.", "note": "This is one small glass. Its step scatters from glass to glass by 0.6 to 1.2 V, depending on the layer, so only the mean of many is a prediction. A state's shares are as the DFT code divides it among the atoms, and another division would give other shares.", "zero_of_the_shifts": "The blank only adds HfO₂ to HfO₂, which should shift nothing, yet its vacuum step lies 0.26 ± 0.05 V from that of the stack with no layer, for an unknown cause. So the zero of these shifts is unsure by about that much, and those from the blank were mostly more negative than the measured ones.", "threshold_shift_of_all_cells_V": {"mean": -0.804, "standard_error": 0.074, "cells": 128, "mean_from_the_stack_with_no_layer": -0.539}, "r2SCAN": {"vacuum_step_hafnia_less_silica_eV": 1.051, "slab_gap_eV": 3.196, "highest_filled_state_shares": {"Si": 0.0, "O": 0.95, "Hf": 0.05, "Ba": 0.0, "Nb": 0.0}, "lowest_empty_state_shares": {"Si": 0.01, "O": 0.31, "Hf": 0.03, "Ba": 0.03, "Nb": 0.61}, "threshold_shift_V": -2.917, "largest_force_left_eV_per_angstrom": 0.499, "dopants": {"Ba": {"effective_coordination_number": 4.6, "oxygen_bond_angstrom": 2.65, "share_of_its_oxygens_on_Si": 0.55, "share_of_its_oxygens_on_Hf": 0.55}, "Nb": {"effective_coordination_number": 4.9, "oxygen_bond_angstrom": 1.942, "share_of_its_oxygens_on_Si": 0.27, "share_of_its_oxygens_on_Hf": 0.64}}, "Si_O_Si_bridges": 43, "oxygens_on_one_Si": 10, "O_O_bonds": 0}, "structure_from_the_learned_potentials": {"cell_angstrom": [10.5, 10.5, 30.0], "elements": "Si O O O O Si O Si O O O O O O O O Si O O O O Si Si O Si Si Si Si O O O O O O O O O Si O O O Si Si O O O Si O Si Si Si Si O O Si O O O O O O O Si Si O O Si Si O Si O O O O O O O Hf O O O O O O Hf Hf Hf Hf Hf Hf Hf O O Hf Hf Hf Hf Hf Hf Hf Hf Hf Hf O O O O O Hf O O O Hf O O Hf O O O O O O O O O O O O O Hf O O Hf O O O O O Hf O O O O O O Ba Nb O Ba O Nb O O O O Ba Ba O O O O O Nb O Nb O", "tags": "0000011001100101111111111000100010000001101111100111010010010100111111102211121211121211122221211111122122122111212211122212221222112222111221121111111111111111111111", "positions_angstrom": [[9.438, 1.567, 7.503], [3.667, 6.087, 7.663], [10.252, 8.343, 5.883], [7.912, 2.169, 7.656], [0.241, 3.894, 8.784], [4.259, 0.877, 13.213], [7.814, 3.77, 15.087], [0.986, 3.529, 7.411], [6.335, 0.138, 7.418], [6.977, 5.773, 11.673], [5.313, 1.29, 12.004], [3.45, 8.221, 9.186], [4.907, 9.695, 5.526], [1.11, 2.131, 10.849], [9.073, 8.654, 8.382], [2.446, 3.879, 12.32], [8.585, 2.898, 13.945], [8.244, 1.263, 14.014], [0.02, 4.881, 11.193], [6.55, 9.411, 13.874], [4.105, 9.777, 13.294], [6.337, 7.033, 10.889], [8.005, 10.14, 14.197], [2.881, 1.188, 16.53], [9.75, 4.76, 9.805], [6.342, 1.71, 7.773], [2.511, 9.424, 8.596], [1.383, 8.343, 6.086], [1.072, 8.9, 13.106], [2.467, 2.821, 7.533], [5.47, 8.047, 7.466], [5.261, 2.635, 6.957], [5.81, 3.682, 10.959], [9.355, 0.16, 6.722], [1.267, 4.969, 6.737], [10.402, 2.577, 6.647], [9.43, 6.233, 9.123], [3.481, 10.419, 5.938], [10.253, 1.352, 8.897], [1.786, 10.302, 9.704], [5.269, 6.494, 9.716], [2.72, 5.62, 6.416], [4.46, 1.274, 16.261], [8.29, 4.07, 10.033], [5.89, 1.684, 9.338], [4.394, 7.437, 14.124], [2.453, 2.446, 11.658], [7.583, 8.795, 6.137], [6.082, 9.27, 6.602], [5.18, 2.22, 10.675], [5.231, 8.606, 13.372], [9.046, 7.708, 9.697], [2.229, 6.995, 5.652], [10.235, 0.023, 11.304], [9.071, 9.065, 6.794], [2.196, 9.582, 5.367], [2.775, 1.309, 12.739], [1.453, 8.596, 7.692], [3.56, 4.339, 5.75], [7.486, 7.822, 10.117], [3.37, 10.364, 7.578], [9.964, 8.053, 10.983], [4.518, 7.212, 8.475], [3.714, 2.834, 6.436], [9.006, 9.34, 13.209], [7.828, 3.389, 12.564], [10.269, 9.149, 12.21], [7.301, 4.208, 11.319], [3.596, 2.477, 10.45], [0.558, 0.786, 10.178], [0.417, 1.007, 18.839], [3.457, 1.497, 5.507], [0.33, 9.803, 22.606], [3.834, 2.029, 22.814], [9.147, 5.913, 20.603], [3.579, 6.301, 18.908], [7.398, 1.275, 18.94], [7.333, 0.557, 24.195], [5.579, 3.495, 20.922], [7.329, 9.802, 22.608], [7.142, 3.944, 18.882], [5.406, 6.005, 20.654], [3.922, 1.066, 19.05], [5.581, 6.964, 24.626], [7.232, 5.08, 20.551], [3.832, 0.555, 24.194], [9.234, 2.232, 19.151], [7.374, 10.132, 20.349], [2.275, 7.464, 14.068], [2.081, 8.394, 23.091], [9.082, 3.147, 23.11], [9.08, 4.521, 24.58], [2.083, 1.707, 24.63], [9.186, 7.404, 19.131], [5.582, 8.394, 23.09], [0.329, 10.078, 20.462], [2.182, 2.137, 19.343], [5.584, 2.284, 19.176], [5.326, 7.515, 19.162], [3.789, 4.807, 20.506], [4.038, 10.148, 20.489], [7.331, 5.813, 24.205], [3.831, 5.814, 24.204], [5.515, 8.615, 20.976], [9.081, 6.962, 24.626], [5.58, 9.768, 24.557], [7.244, 6.83, 19.354], [2.079, 4.521, 24.579], [5.582, 3.145, 23.111], [0.56, 8.718, 18.912], [9.027, 3.011, 17.315], [8.327, 9.166, 18.416], [0.331, 5.813, 24.204], [1.637, 7.804, 15.832], [3.829, 4.553, 22.625], [0.332, 0.557, 24.194], [1.961, 8.576, 21.03], [5.327, 2.371, 17.076], [10.142, 6.062, 14.079], [0.33, 4.555, 22.624], [5.581, 4.522, 24.579], [7.332, 4.555, 22.624], [5.714, 0.797, 20.802], [0.332, 2.032, 22.815], [9.084, 9.766, 24.558], [2.08, 6.963, 24.624], [2.122, 0.615, 20.729], [3.832, 7.277, 22.809], [0.33, 7.276, 22.807], [9.082, 8.392, 23.091], [9.117, 8.618, 20.871], [9.134, 0.668, 20.648], [2.083, 3.146, 23.11], [9.082, 1.706, 24.632], [7.331, 7.276, 22.808], [7.333, 2.031, 22.816], [6.067, 7.759, 17.1], [9.15, 3.406, 20.852], [0.349, 4.784, 20.513], [5.584, 1.706, 24.633], [2.082, 9.768, 24.559], [2.067, 5.977, 20.877], [0.596, 3.545, 18.948], [3.827, 9.802, 22.606], [2.086, 3.365, 21.007], [0.83, 10.086, 16.45], [0.711, 5.02, 13.158], [2.173, 5.36, 14.52], [4.867, 4.535, 14.663], [3.72, 3.532, 19.0], [6.785, 9.392, 17.128], [1.761, 6.475, 12.306], [10.158, 3.318, 13.786], [5.924, 9.576, 18.873], [8.231, 9.808, 15.768], [0.718, 5.105, 16.635], [2.552, 5.426, 10.321], [6.058, 5.102, 16.662], [4.666, 1.649, 14.578], [5.355, 10.388, 16.35], [0.54, 6.283, 18.942], [3.502, 8.735, 19.042], [7.726, 4.48, 16.988], [8.816, 5.954, 17.366], [2.071, 7.44, 19.516], [5.547, 8.0, 11.879]]}, "structure_after_r2SCAN": {"cell_angstrom": [10.5, 10.5, 30.0], "elements": "Si O O O O Si O Si O O O O O O O O Si O O O O Si Si O Si Si Si Si O O O O O O O O O Si O O O Si Si O O O Si O Si Si Si Si O O Si O O O O O O O Si Si O O Si Si O Si O O O O O O O Hf O O O O O O Hf Hf Hf Hf Hf Hf Hf O O Hf Hf Hf Hf Hf Hf Hf Hf Hf Hf O O O O O Hf O O O Hf O O Hf O O O O O O O O O O O O O Hf O O Hf O O O O O Hf O O O O O O Ba Nb O Ba O Nb O O O O Ba Ba O O O O O Nb O Nb O", "tags": "0000011001100101111111111000100010000001101111100111010010010100111111102211121211121211122221211111122122122111212211122212221222112222111221121111111111111111111111", "positions_angstrom": [[9.438, 1.567, 7.503], [3.667, 6.087, 7.663], [10.252, 8.343, 5.883], [7.912, 2.169, 7.656], [0.241, 3.894, 8.784], [4.179, 0.773, 13.159], [7.572, 3.663, 14.941], [0.986, 3.529, 7.411], [6.335, 0.138, 7.418], [7.024, 5.744, 11.616], [5.258, 1.233, 11.983], [3.45, 8.221, 9.186], [4.907, 9.695, 5.526], [1.096, 2.16, 10.814], [9.073, 8.654, 8.382], [2.406, 3.847, 12.352], [8.545, 2.863, 13.875], [8.236, 1.234, 13.876], [-0.005, 4.85, 11.163], [6.498, 9.438, 13.754], [4.037, 9.665, 13.184], [6.36, 7.0, 10.86], [7.97, 10.124, 14.047], [2.898, 1.288, 16.69], [9.733, 4.754, 9.779], [6.342, 1.71, 7.773], [2.511, 9.424, 8.596], [1.383, 8.343, 6.086], [1.048, 8.899, 13.091], [2.467, 2.821, 7.533], [5.47, 8.047, 7.466], [5.261, 2.635, 6.957], [5.817, 3.648, 10.961], [9.355, 0.16, 6.722], [1.267, 4.969, 6.737], [10.402, 2.577, 6.647], [9.43, 6.233, 9.123], [3.481, 10.419, 5.938], [10.253, 1.352, 8.897], [1.797, 10.315, 9.698], [5.307, 6.47, 9.67], [2.72, 5.62, 6.416], [4.478, 1.124, 16.253], [8.265, 4.067, 9.936], [5.868, 1.676, 9.33], [4.459, 7.36, 14.104], [2.428, 2.441, 11.649], [7.583, 8.795, 6.137], [6.082, 9.27, 6.602], [5.16, 2.202, 10.678], [5.216, 8.545, 13.317], [9.054, 7.704, 9.687], [2.229, 6.995, 5.652], [10.244, 0.031, 11.291], [9.071, 9.065, 6.794], [2.196, 9.582, 5.367], [2.715, 1.227, 12.65], [1.453, 8.596, 7.692], [3.56, 4.339, 5.75], [7.503, 7.834, 10.125], [3.37, 10.364, 7.578], [10.017, 8.058, 10.923], [4.518, 7.212, 8.475], [3.714, 2.834, 6.436], [8.936, 9.29, 13.063], [7.951, 3.329, 12.418], [10.275, 9.136, 12.168], [7.316, 4.181, 11.259], [3.583, 2.498, 10.447], [0.564, 0.796, 10.174], [0.519, 0.61, 18.537], [3.457, 1.497, 5.507], [0.522, 9.401, 22.303], [4.027, 1.627, 22.511], [9.349, 5.524, 20.303], [3.711, 5.874, 18.532], [7.547, 0.805, 18.546], [7.525, 0.155, 23.892], [5.768, 3.12, 20.651], [7.521, 9.4, 22.304], [7.481, 3.461, 18.747], [5.558, 5.598, 20.288], [4.221, 0.651, 18.748], [5.773, 6.561, 24.322], [7.414, 4.744, 20.317], [4.024, 0.153, 23.89], [9.343, 1.86, 18.897], [7.572, 9.687, 20.097], [2.344, 7.475, 14.029], [2.273, 7.992, 22.787], [9.274, 2.745, 22.807], [9.272, 4.119, 24.276], [2.275, 1.305, 24.327], [9.378, 7.016, 18.841], [5.774, 7.991, 22.787], [0.509, 9.7, 20.165], [2.404, 1.683, 18.886], [5.816, 1.897, 18.991], [5.503, 7.052, 18.789], [3.936, 4.4, 20.207], [4.275, 9.72, 20.187], [7.523, 5.411, 23.902], [4.023, 5.412, 23.901], [5.716, 8.176, 20.683], [9.273, 6.56, 24.322], [5.772, 9.366, 24.254], [7.44, 6.478, 19.09], [2.271, 4.119, 24.276], [5.775, 2.743, 22.808], [0.694, 8.327, 18.622], [9.141, 2.686, 16.988], [8.478, 8.772, 18.08], [0.523, 5.411, 23.9], [1.786, 7.903, 15.751], [4.021, 4.151, 22.322], [0.524, 0.155, 23.89], [2.115, 8.169, 20.71], [5.504, 2.218, 16.859], [9.953, 6.17, 13.815], [0.522, 4.153, 22.32], [5.773, 4.12, 24.276], [7.524, 4.153, 22.321], [5.949, 0.404, 20.549], [0.524, 1.63, 22.512], [9.276, 9.364, 24.255], [2.272, 6.561, 24.32], [2.333, 0.183, 20.296], [4.024, 6.875, 22.505], [0.522, 6.874, 22.504], [9.274, 7.99, 22.787], [9.283, 8.238, 20.566], [9.28, 0.293, 20.343], [2.275, 2.744, 22.807], [9.274, 1.303, 24.329], [7.523, 6.874, 22.504], [7.526, 1.629, 22.513], [6.205, 7.573, 16.721], [9.377, 3.001, 20.603], [0.548, 4.362, 20.23], [5.776, 1.304, 24.329], [2.275, 9.366, 24.255], [2.244, 5.603, 20.556], [0.732, 3.1, 18.669], [4.019, 9.4, 22.302], [2.271, 2.972, 20.673], [0.462, 9.858, 16.242], [0.64, 5.095, 13.128], [2.043, 5.415, 14.505], [4.708, 4.405, 15.212], [3.922, 3.13, 18.714], [6.853, 9.221, 16.936], [1.759, 6.484, 12.255], [10.105, 3.359, 13.917], [6.054, 9.174, 18.664], [8.271, 9.762, 15.589], [0.699, 4.32, 16.471], [2.596, 5.39, 10.364], [6.135, 4.986, 17.054], [4.492, 1.494, 14.561], [5.287, 10.198, 16.263], [0.72, 5.852, 18.598], [3.709, 8.298, 18.768], [7.784, 4.162, 16.859], [8.986, 5.549, 17.097], [2.235, 7.042, 19.19], [5.519, 7.94, 11.824]]}, "run_times": ["melt and quench of 2 cells with the learned potential PET-MAD, 64 runs (166 atoms): 2,887 to 5,037 s each on 4 vCPUs (AMD EPYC, Intel Xeon).", "r²SCAN relaxation, 128 runs (166 atoms): 111 to 1,310 s each on 16 vCPUs (AMD EPYC, Intel Xeon).", "HSE06 single point, 4 runs (166 atoms): 377 to 458 s each on 16 vCPUs (AMD EPYC)."]}